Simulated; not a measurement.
{"formula": "K3NdV2O8", "space_group": "P2_1/m", "property": "electric field gradients and quadrupole couplings", "method": {"name": "r²SCAN", "program": "our DFT code", "known_error": "In our tests on 74 crystals, 83 quadrupole couplings of various elements lay typically 10% from the measured ones, and within 25% four times in five, though small ones can be far off."}, "notes": ["The gradients are for atoms at rest. Vzz is the tensor's principal value of largest size. A coupling is the size of eQVzz/h, for the isotope's tabulated quadrupole moment Q (Stone, IAEA, INDC(NDS)-0833, 2021). A site's number counts its element's sites in the structure's order.", "Any hyperfine field from the 4f moments of Nd is left out.", "The remaining notes are on the crystal's structure and ground state.", "Nd is calculated as trivalent, with its 4f electrons held in the core, so their moment and levels are left out. Its PAW file is pslibrary's, regenerated with an added f projector that was set by agreement with VASP.", "The gap in r²SCAN is usually too narrow, but the 4f levels that are left out, above all Pr's and Tb's, can really lie inside a wide gap, and make the real one narrower still."], "caution": "Some of these results are doubtful; see the notes after them.", "values": {"sites": {"K1": {"Vzz_1e21_V_per_m2": -2.08, "asymmetry": 0.67, "isotope": "39K", "quadrupole_coupling_size_MHz": 3.04, "highest_NQR_line_MHz": 1.63}, "K2": {"Vzz_1e21_V_per_m2": 1.22, "asymmetry": 1.0, "isotope": "39K", "quadrupole_coupling_size_MHz": 1.77, "highest_NQR_line_MHz": 1.02}, "K3": {"Vzz_1e21_V_per_m2": -1.52, "asymmetry": 0.04, "isotope": "39K", "quadrupole_coupling_size_MHz": 2.21, "highest_NQR_line_MHz": 1.1}, "Nd": {"Vzz_1e21_V_per_m2": null}, "V1": {"Vzz_1e21_V_per_m2": 2.61, "asymmetry": 0.2, "Vzz_axis": "at 32° to its shortest bond (to O)", "isotope": "51V", "quadrupole_coupling_size_MHz": 3.28, "highest_NQR_line_MHz": 0.7}, "V2": {"Vzz_1e21_V_per_m2": -1.07, "asymmetry": 0.18, "Vzz_axis": "at 17° to its shortest bond (to O)", "isotope": "51V", "quadrupole_coupling_size_MHz": 1.34, "highest_NQR_line_MHz": 0.286}, "O1": {"Vzz_1e21_V_per_m2": -1.18, "asymmetry": 0.97, "isotope": "17O", "quadrupole_coupling_size_MHz": 0.733, "highest_NQR_line_MHz": 0.195}, "O2": {"Vzz_1e21_V_per_m2": 1.03, "asymmetry": 0.05, "isotope": "17O", "quadrupole_coupling_size_MHz": 0.639, "highest_NQR_line_MHz": 0.192}, "O3": {"Vzz_1e21_V_per_m2": 2.08, "asymmetry": 0.82, "isotope": "17O", "quadrupole_coupling_size_MHz": 1.29, "highest_NQR_line_MHz": 0.351}, "O4": {"Vzz_1e21_V_per_m2": 0.53, "asymmetry": 0.25, "isotope": "17O", "quadrupole_coupling_size_MHz": 0.327, "highest_NQR_line_MHz": 0.097}, "O5": {"Vzz_1e21_V_per_m2": -1.5, "asymmetry": 0.6, "isotope": "17O", "quadrupole_coupling_size_MHz": 0.927, "highest_NQR_line_MHz": 0.262}, "O6": {"Vzz_1e21_V_per_m2": 1.79, "asymmetry": 0.6, "isotope": "17O", "quadrupole_coupling_size_MHz": 1.11, "highest_NQR_line_MHz": 0.313}}}, "structure": {"cell": {"a": 7.532, "b": 5.927, "c": 9.912, "beta": 90.72}, "sites": [["K", "2e", 0.0052, 0.25, 0.1911], ["K", "2e", 0.3129, 0.25, 0.9198], ["K", "2e", 0.8643, 0.25, 0.5875], ["Nd", "2e", 0.507, 0.25, 0.2921], ["V", "2e", 0.3062, 0.25, 0.5763], ["V", "2e", 0.7416, 0.25, 0.9134], ["O", "2e", 0.2088, 0.25, 0.4196], ["O", "2e", 0.5266, 0.25, 0.5437], ["O", "2e", 0.6726, 0.25, 0.0779], ["O", "2e", 0.9636, 0.25, 0.9073], ["O", "4f", 0.2497, 0.0129, 0.6652], ["O", "4f", 0.3386, 0.5127, 0.1672]], "relaxed_in": "r²SCAN", "starting_structure": "a calculated one from the Materials Project"}, "ground_state": {"method": "r²SCAN", "program": "our DFT code", "energy_above_hull_meV_per_atom": 0, "magnetic_order_without_4f_moments": "none"}, "notes_on_the_results": {"notes": ["In 10²¹ V/m², Vzz comes out as −15.8 (asymmetry 0.33) at Nd. That isn't given as a value, since the 4f electrons are frozen as a round shell, which leaves out their own gradient.", "By Löwdin's projections, V1's d orbitals hold 3.34 electrons, and dxy + dx²−y² − (dxz + dyz)/2 − dz² is +0.03, with z along the axis of Vzz; V2's d orbitals hold 3.35 electrons, and dxy + dx²−y² − (dxz + dyz)/2 − dz² is −0.08, with z along the axis of Vzz. These counts move charge from anions to cations, so they compare only between sites with like neighbours, and to about 0.03 electron. A positive imbalance makes Vzz more positive, but uneven p orbitals, which aren't counted, often outweigh it.", "Where the asymmetry is near 1, Vzz's sign and axis say little.", "The remaining notes are on the crystal's structure and ground state.", "Learned potentials relaxed some other structures of this formula and put them higher, and DFT didn't calculate them, so one may still be lower."]}, "run_times": {"this_property": ["Our DFT code, r²SCAN single point with electric field gradients (28 atoms, 90 k-points): 13 s on 16 vCPUs (AMD EPYC).", "Our DFT code, r²SCAN single point (28 atoms, 90 k-points): 22 s on 16 vCPUs (AMD EPYC).", "Together these used 9.3 vCPU-minutes."]}}